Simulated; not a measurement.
{"formula": "Sr2Au17", "space_group": "R-3m", "property": "Bader charges", "method": {"name": "r²SCAN, with Bader's analysis of the density", "program": "our DFT code", "known_error": "In our tests on over 100 crystals, our DFT code's and VASP's mean charges of an element differed by 0.01 e in the median, and by about 0.3 e at most, in perchlorates, where our DFT code's match a calculation with all the electrons."}, "notes": ["Sites are numbered by element in the order of the structure's list, and are given only where an element's atoms differ by 0.05 e or more.", "A Bader charge is not an oxidation state: in a salt it's usually smaller, and in an alloy it also counts how the atoms share the space.", "Our own script averages the atoms' charges, and gives any maximum of the density on a bond between two like atoms of a non-metal or metalloid to those atoms.", "Electrons between the atoms, as in an electride, count as an atom's unless the density has a maximum there.", "The values leave out spin–orbit coupling."], "structure": {"cell": {"a": 9.676, "c": 14.015}, "sites": [["Sr", "6c", 0, 0, 0.3392], ["Au", "6c", 0, 0, 0.1013], ["Au", "9d", 0.5, 0, 0.5], ["Au", "18f", 0.3085, 0, 0], ["Au", "18h", 0.1647, 0.8353, 0.4885]], "relaxed_in": "r²SCAN", "starting_structure": "a calculated one from the Alexandria database"}, "values": {"mean_charges_e": {"Sr": 1.52, "Au": -0.18}, "charges_of_unlike_sites_e": {"Au1": -0.15, "Au2": -0.11, "Au3": -0.2, "Au4": -0.2}, "mean_basin_volumes_Å3": {"Sr": 18.5, "Au": 20.1}}, "ground_state": {"method": "r²SCAN", "program": "our DFT code", "energy_above_hull_meV_per_atom": 0, "magnetic_order": "none"}, "run_times": {"this_property": ["Our DFT code, r²SCAN single point with Bader charges (19 atoms, 256 k-points): 24 s on 16 vCPUs (Intel Xeon)."]}}